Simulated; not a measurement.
{"formula": "ZrSiTe", "space_group": "P4/nmm", "property": "Raman spectrum", "method": {"name": "harmonic modes at Γ, from force constants by displacements in r²SCAN+rVV10", "program": "The DFT code, with our own scripts for the modes and their symmetries", "known_error": "In our tests on 8 metals, half of 23 measured Raman lines were met within 2.1%, but three were 13 to 15% off."}, "notes": ["Only a few kinds of bond are examined in naming a mode's motion, so it may also stretch others.", "The lines' areas aren't calculated.", "The k-points can move a metal's low modes far: in our tests a denser mesh raised one by half in one metal, and made a large imaginary one real in another.", "The values leave out spin–orbit coupling."], "caution": "Some of these results are doubtful; see the notes after them.", "values": {"lines_allowed_by_symmetry": 6, "strongest_line_cm-1": null, "strongest_line_percent_of_area": null, "strongest_line_efficiency_1e-9_per_cm_per_sr": null, "total_efficiency_1e-9_per_cm_per_sr": null, "lines": [{"frequency_cm-1": 74, "symmetry": "Eg", "kinetic_energy_and_motion": "Te 72%, Zr 28%"}, {"frequency_cm-1": 105, "symmetry": "A1g", "kinetic_energy_and_motion": "Te 89%"}, {"frequency_cm-1": 199, "symmetry": "Eg", "kinetic_energy_and_motion": "Zr 72%, Te 28%; stretches Zr–Te"}, {"frequency_cm-1": 231, "symmetry": "A1g", "kinetic_energy_and_motion": "Zr 89%; stretches Zr–Te and Zr–Si"}, {"frequency_cm-1": 252, "symmetry": "Eg", "kinetic_energy_and_motion": "Si 100%; stretches Zr–Si"}, {"frequency_cm-1": 306, "symmetry": "B1g", "kinetic_energy_and_motion": "Si 100%; stretches Zr–Si"}], "optical_modes_by_where_symmetry_allows_them": {"Raman": "2A1g + B1g + 3Eg", "infrared": "2A2u + 2Eu"}}, "structure": {"origin_choice": 2, "cell": {"a": 3.683, "c": 9.877}, "sites": [["Zr", "2c", 0.25, 0.25, 0.2156], ["Si", "2a", 0.75, 0.25, 0], ["Te", "2c", 0.25, 0.25, 0.6485]], "relaxed_in": "r²SCAN+rVV10", "starting_structure": "a measured one from the Crystallography Open Database"}, "ground_state": {"method": "r²SCAN+rVV10", "program": "dft", "energy_above_hull_meV_per_atom": 0, "magnetic_order": "none"}, "notes_on_the_results": {"notes": ["In r²SCAN+rVV10 the crystal has no gap, so any laser would be in resonance.", "A separate calculation of its harmonic spectrum, by frozen waves, found no imaginary mode at its own wavevectors."]}, "run_times": {"this_property": ["r²SCAN+rVV10 finite-difference Γ-point phonons with their ground state (6 atoms, 726 k-points): 81 s on 16 vCPUs (AMD EPYC)."]}}